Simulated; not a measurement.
{"formula": "Ni2MnSn", "space_group": "Fm-3m", "property": "surface energy and work function", "of": {"face": "(1 1 1)", "termination": "half a plane of Mn, with Ni at 0.87 Å beneath it as cut"}, "method": {"name": "r²SCAN on a slab", "program": "dft", "known_error": "In our r²SCAN tests on four faces of Fe and Ni, work functions were 0.25 to 1.0 eV too low, and Fe's mean surface energy matched measurement; other magnets' are untested."}, "notes": ["Those differ slightly, which adds to the error of any difference between the runs, and can by itself fail a check.", "The slab was started in the crystal's magnetic order, and no other was tried at the face.", "The surface stress is rough: in our test on one face of a metal, it went from 0.8 to 1.9 N/m with the mesh and the thickness.", "The moments are sizes, for each element's outermost atoms, however deep those lie. Each is within a sphere whose radius is about 0.4 of its atom's shortest bond, so a change in that bond at the face changes the value by that alone.", "The cut leaves half of one plane on each side, and a face that ends in a whole plane can have very different values.", "The cut breaks 25.5 Ni–Mn (2.61 Å), 19.1 Mn–Sn (3.01 Å), 19.1 Ni–Ni (3.01 Å) and 12.7 Ni–Sn (2.61 Å) bonds per nm², for the two new faces together.", "The slab is bare and stoichiometric. A learned potential (PET-OMat) chose its cut and starting positions, from which r²SCAN relaxed it. A reconstruction may have been missed, and no other thickness was tried.", "The values leave out spin–orbit coupling.", "The remaining notes are on the crystal's structure and ground state.", "r²SCAN can give a metal moments that are too large, or that the real one lacks, and can choose the wrong order."], "values": {"surface_energy_J_per_m2": 1.67, "work_function_eV": 3.83, "tensile_surface_stress_averaged_over_directions_N_per_m": 0.4, "outer_atoms_move_out_from_slab_middle_A": {"Mn": -0.19}, "moment_within_spheres_of_topmost_atoms_μB": {"Mn": 4.01}, "their_moment_within_spheres_in_the_crystal_μB": {"Mn": 3.84}}, "structure": {"cell": {"a": 6.019}, "sites": [["Ni", "8c", 0.25, 0.25, 0.25], ["Mn", "4a", 0, 0, 0], ["Sn", "4b", 0.5, 0.5, 0.5]], "relaxed_in": "r²SCAN", "starting_structure": "a measured one from the Crystallography Open Database", "slab": {"atoms": 24, "thickness_A": 10.4, "surface_cell": {"a": 4.26, "b": 7.37, "gamma": 90.0}}}, "ground_state": {"method": "r²SCAN", "program": "dft", "energy_above_hull_meV_per_atom": 11, "magnetic_order": "ferromagnetic"}, "notes_on_the_results": {"notes": ["Another cut of this face gives 1.61 J/m², as the mean of its two sides."]}, "run_times": {"this_property": ["The learned potential PET-OMat, first guess at the structure, which DFT may not use (4 atoms): 10 s on 4 vCPUs (AMD EPYC).", "The learned potential PET-OMat, screening and relaxations of candidate slabs, 3 runs (at most 96 atoms): from 28 s (1 face) to 2.5 min (8 faces) on 16 vCPUs (AMD EPYC), summing to 3.5 min.", "r²SCAN relaxation in a fixed cell, 2 runs (spin-polarised, cell with vacuum, 4 steps): 81 s (20 atoms, 54 k-points) and 98 s (12 atoms, 81 k-points) on 4 vCPUs.", "r²SCAN relaxation in a fixed cell, 3 runs (spin-polarised, cell with vacuum): from 27 s (16 atoms, 81 k-points, 4 steps) to 88 s (32 atoms, 45 k-points, 5 steps) on 16 vCPUs (AMD EPYC), summing to 2.7 min.", "r²SCAN single point (20 atoms, 117 k-points, spin-polarised, cell with vacuum): 27 min on 4 vCPUs (Intel Xeon Platinum 8488C).", "r²SCAN single point, 4 runs (spin-polarised): from 40 s (12 atoms, 169 k-points, cell with vacuum) to 97 s (4 atoms, 3,627 k-points) on 4 vCPUs, summing to 4.3 min.", "r²SCAN single point, 5 runs (spin-polarised): from 41 s (16 atoms, 169 k-points, cell with vacuum) to 2.7 min (8 atoms, 2,002 k-points) on 16 vCPUs (AMD EPYC), summing to 7.9 min.", "Together these used 6.0 vCPU-hours.", "These runs were for 5 cuts of its faces together."]}}